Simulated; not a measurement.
{"formula": "PrP5O14", "space_group": "P2_1/c", "property": "electric field gradients and quadrupole couplings", "method": {"name": "r²SCAN", "program": "our DFT code", "known_error": "In our tests on 74 crystals, 83 quadrupole couplings of various elements lay typically 10% from the measured ones, and within 25% four times in five, though small ones can be far off."}, "notes": ["The gradients are for atoms at rest. Vzz is the tensor's principal value of largest size. A coupling is the size of eQVzz/h, for the isotope's tabulated quadrupole moment Q (Stone, IAEA, INDC(NDS)-0833, 2021). A site's number counts its element's sites in the structure's order.", "Any hyperfine field from the 4f moments of Pr is left out.", "The remaining notes are on the crystal's structure and ground state.", "Pr is calculated as trivalent, with its 4f electrons held in the core, so their moment and levels are left out. Its PAW file is pslibrary's, regenerated with an added f projector that was set by agreement with VASP.", "Pr's filled 4f level can really lie above the anions' bands, and narrow the gap greatly.", "The gap in r²SCAN is usually too narrow, unless a real 4f level lies inside it."], "caution": "Some of these results are doubtful; see the notes after them.", "values": {"sites": {"Pr": {"Vzz_1e21_V_per_m2": null}, "P1": {"Vzz_1e21_V_per_m2": -8.89, "asymmetry": 0.49}, "P2": {"Vzz_1e21_V_per_m2": -8.97, "asymmetry": 0.46}, "P3": {"Vzz_1e21_V_per_m2": -5.12, "asymmetry": 0.19}, "P4": {"Vzz_1e21_V_per_m2": -5.18, "asymmetry": 0.23}, "P5": {"Vzz_1e21_V_per_m2": -9.44, "asymmetry": 0.58}, "O1": {"Vzz_1e21_V_per_m2": 8.35, "asymmetry": 0.17, "Vzz_axis": "towards a neighbouring P", "isotope": "17O", "quadrupole_coupling_size_MHz": 5.17, "highest_NQR_line_MHz": 1.54}, "O2": {"Vzz_1e21_V_per_m2": 8.47, "asymmetry": 0.09, "Vzz_axis": "towards a neighbouring P", "isotope": "17O", "quadrupole_coupling_size_MHz": 5.24, "highest_NQR_line_MHz": 1.57}, "O3": {"Vzz_1e21_V_per_m2": 8.46, "asymmetry": 0.02, "Vzz_axis": "towards a neighbouring P", "isotope": "17O", "quadrupole_coupling_size_MHz": 5.23, "highest_NQR_line_MHz": 1.57}, "O4": {"Vzz_1e21_V_per_m2": 13.9, "asymmetry": 0.33, "Vzz_axis": "at 21° to its shortest bond (to P)", "isotope": "17O", "quadrupole_coupling_size_MHz": 8.61, "highest_NQR_line_MHz": 2.53}, "O5": {"Vzz_1e21_V_per_m2": 13.6, "asymmetry": 0.36, "Vzz_axis": "at 22° to its shortest bond (to P)", "isotope": "17O", "quadrupole_coupling_size_MHz": 8.4, "highest_NQR_line_MHz": 2.46}, "O6": {"Vzz_1e21_V_per_m2": 8.85, "asymmetry": 0.07, "Vzz_axis": "towards a neighbouring P", "isotope": "17O", "quadrupole_coupling_size_MHz": 5.48, "highest_NQR_line_MHz": 1.64}, "O7": {"Vzz_1e21_V_per_m2": 8.31, "asymmetry": 0.02, "Vzz_axis": "towards a neighbouring P", "isotope": "17O", "quadrupole_coupling_size_MHz": 5.15, "highest_NQR_line_MHz": 1.54}, "O8": {"Vzz_1e21_V_per_m2": 8.28, "asymmetry": 0.02, "Vzz_axis": "towards a neighbouring P", "isotope": "17O", "quadrupole_coupling_size_MHz": 5.13, "highest_NQR_line_MHz": 1.54}, "O9": {"Vzz_1e21_V_per_m2": 13.5, "asymmetry": 0.4, "Vzz_axis": "at 23° to its shortest bond (to P)", "isotope": "17O", "quadrupole_coupling_size_MHz": 8.37, "highest_NQR_line_MHz": 2.44}, "O10": {"Vzz_1e21_V_per_m2": 13.8, "asymmetry": 0.35, "Vzz_axis": "at 23° to its shortest bond (to P)", "isotope": "17O", "quadrupole_coupling_size_MHz": 8.54, "highest_NQR_line_MHz": 2.5}, "O11": {"Vzz_1e21_V_per_m2": 14.4, "asymmetry": 0.25, "Vzz_axis": "at 19° to its shortest bond (to P)", "isotope": "17O", "quadrupole_coupling_size_MHz": 8.9, "highest_NQR_line_MHz": 2.64}, "O12": {"Vzz_1e21_V_per_m2": 14.5, "asymmetry": 0.23, "Vzz_axis": "at 19° to its shortest bond (to P)", "isotope": "17O", "quadrupole_coupling_size_MHz": 8.97, "highest_NQR_line_MHz": 2.66}, "O13": {"Vzz_1e21_V_per_m2": 8.69, "asymmetry": 0.16, "Vzz_axis": "towards a neighbouring P", "isotope": "17O", "quadrupole_coupling_size_MHz": 5.38, "highest_NQR_line_MHz": 1.61}, "O14": {"Vzz_1e21_V_per_m2": 8.71, "asymmetry": 0.17, "Vzz_axis": "towards a neighbouring P", "isotope": "17O", "quadrupole_coupling_size_MHz": 5.39, "highest_NQR_line_MHz": 1.61}}}, "structure": {"cell": {"a": 8.811, "b": 9.082, "c": 13.104, "beta": 90.66}, "sites": [["Pr", "4e", 0.2232, 0.1905, 0.0016], ["P", "4e", 0.0101, 0.5077, 0.7058], ["P", "4e", 0.1865, 0.747, 0.4998], ["P", "4e", 0.2527, 0.5479, 0.1643], ["P", "4e", 0.276, 0.552, 0.8372], ["P", "4e", 0.4921, 0.0026, 0.8241], ["O", "4e", 0.0338, 0.6854, 0.9925], ["O", "4e", 0.083, 0.1189, 0.8482], ["O", "4e", 0.087, 0.114, 0.1528], ["O", "4e", 0.088, 0.5673, 0.205], ["O", "4e", 0.1325, 0.5995, 0.7731], ["O", "4e", 0.2104, 0.5863, 0.4983], ["O", "4e", 0.2685, 0.0944, 0.3836], ["O", "4e", 0.2815, 0.0891, 0.6088], ["O", "4e", 0.2749, 0.6924, 0.1008], ["O", "4e", 0.2962, 0.6832, 0.9136], ["O", "4e", 0.3605, 0.5794, 0.2572], ["O", "4e", 0.4141, 0.5815, 0.7664], ["O", "4e", 0.4171, 0.115, 0.1275], ["O", "4e", 0.4236, 0.1223, 0.8842]], "relaxed_in": "r²SCAN", "starting_structure": "a calculated one from the Materials Project"}, "ground_state": {"method": "r²SCAN", "program": "our DFT code", "energy_above_hull_meV_per_atom": 0, "magnetic_order_without_4f_moments": "none"}, "notes_on_the_results": {"notes": ["In 10²¹ V/m², Vzz comes out as +9.01 (asymmetry 0.91) at Pr. That isn't given as a value, since the 4f electrons are frozen as a round shell, which leaves out their own gradient.", "By Löwdin's projections, O11's p orbital along the axis of Vzz holds 1.47 electrons, and the two across it 1.81 each on average; O12's p orbital along the axis of Vzz holds 1.47 electrons, and the two across it 1.81 each on average; O4's p orbital along the axis of Vzz holds 1.48 electrons, and the two across it 1.81 each on average. These counts move charge from anions to cations, so they compare only between sites with like neighbours, and to about 0.03 electron. In our tests such counts followed large changes of a gradient, but not always those of about 10%.", "Where the asymmetry is near 1, Vzz's sign and axis say little."]}, "run_times": {"this_property": ["Our DFT code, r²SCAN single point with electric field gradients (80 atoms, 36 k-points): 41 s on 16 vCPUs (AMD EPYC).", "Our DFT code, r²SCAN single point (80 atoms, 36 k-points): 73 s on 16 vCPUs (AMD EPYC).", "Together these used 30 vCPU-minutes."]}}